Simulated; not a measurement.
{"formula": "KNiInF6", "space_group": "P-31c", "property": "relaxed structure and formation energy", "method": {"name": "r²SCAN+U (U = 2.4 eV on Ni)", "program": "dft", "known_error": "On oxides and halides with a U in our tests, it missed measured formation enthalpies by 0.03 eV per atom and volumes by 1% on average. Its competing phases and elements may have used any of our builds. Put on one zero, their energies agreed within 0.13 meV per atom in nine of ten, but about one magnetic run in fifty ended in another state."}, "notes": ["A learned potential took the relaxation's first steps, and DFT finished it. No distortion of lower symmetry was looked for, except any that an order of spins or orbitals brings, so the crystal may be unstable against one.", "The hull is built from a list of measured and predicted phases of these elements, in the same method. Most of those were relaxed by a learned potential and then loosely by DFT, which in a few left the potential's cell as it was.", "The energies of the metals with a U, and of O₂, F₂ and Cl₂, each have a shift that is fitted to measured formation enthalpies.", "In our tests on fluorides of Cr and Co, the method favoured the metal's higher valence by about 0.2 eV per metal atom, which bears on the energy above the hull.", "The formation energy is relative to bcc K, Ni's fitted energy, tetragonal In and F₂'s fitted energy.", "Our list of phases has no other structure of this formula, so none was compared.", "In our tests on five chlorides and bromides, the gap in r²SCAN with a U was up to 1.5 eV too narrow. We have tested no fluoride, whose gap may be several eV too narrow.", "r²SCAN+U can choose the wrong magnetic order, or give one to a crystal that really has none."], "caution": "Some of these results are doubtful; see the notes after them.", "structure": {"cell": {"a": 5.459, "c": 11.331}, "sites": [["K", "2b", 0, 0, 0], ["In", "2c", "1/3", "2/3", 0.25], ["Ni", "2d", "2/3", "1/3", 0.25], ["F", "12i", 0.0097, 0.3766, 0.6519]], "relaxed_in": "r²SCAN+U (U = 2.4 eV on Ni)", "before_relaxation": {"source": "a guess, made by putting other elements into a known structure and scaling its cell", "space_group": "P-31c", "cell": {"a": 5.616, "c": 10.952}, "sites": [["K", "2b", 0, 0, 0], ["In", "2c", "1/3", "2/3", 0.25], ["Ni", "2d", "2/3", "1/3", 0.25], ["F", "12i", 0.0227, 0.3835, 0.648]]}}, "values": {"formation_energy_eV_per_atom": -2.72, "energy_above_hull_meV_per_atom": 28, "band_gap_eV": 4.78, "gap_is_direct": false, "least_direct_gap_eV": 4.89, "density_g_per_cm3": 3.71, "volume_Å3_per_atom": 16.25, "magnetic_order": "ferromagnetic", "kind_of_order_is_decided_in_this_method": false, "net_moment_μB_per_formula_unit": 2.0, "dimensions_of_bonding": 3, "is_polar": false, "nearest_neighbours_Å": {"Ni–F": 2.02, "In–F": 2.09, "K–F": 2.66}, "neighbours": {"K": "6 F at 2.66 Å [KF₆ octahedron, angles 83 to 97°]", "In": "6 F at 2.09 Å [InF₆ octahedron, angles 78 to 94°]", "Ni": "6 F at 2.02 Å [NiF₆ octahedron, angles 81 to 94°]", "F": "1 Ni at 2.02 Å, 1 In at 2.09 Å (Ni–F–In 100°) and 1 K at 2.66 Å"}, "shortest_distances_of_other_pairs_Å": {"In–Ni": 3.15}, "lowest_mixture_of_other_formulas": [{"formula": "KIn2F7", "space_group": "Immm", "share_of_atoms": 0.556, "formation_energy_eV_per_atom": -2.916, "structure_is_from": "the Materials Project"}, {"formula": "KNiF3", "space_group": "Pm-3m", "share_of_atoms": 0.278, "formation_energy_eV_per_atom": -2.675, "structure_is_from": "the Materials Project"}, {"formula": "NiF2", "space_group": "P4_2/mnm", "share_of_atoms": 0.167, "formation_energy_eV_per_atom": -2.309, "structure_is_from": "the Materials Project"}], "energy_above_that_mixture_meV_per_atom": 28}, "notes_on_the_results": {"notes": ["The lowest orders that were compared lie within 1 meV per magnetic atom of each other, so in this method the crystal would order only below about 10 K, if at all, unless other pairs of spins couple more strongly.", "Through its 6 F, In shares edges with 3 Ni. Through its 6 F, Ni shares edges with 3 In. That count leaves out K.", "The magnetic order is undecided, since the lowest states are too close to rank with confidence.", "Occupations of the d shells' natural orbitals, out of 1 for each spin, with U = 2.4 eV on Ni: Ni, majority 1.00 × 5 and minority 1.00 × 3, 0.10 × 2.", "The band gap runs from the top of the valence bands at M in the minority spin to the bottom of the conduction bands at Γ in the other. The least direct gap within one spin lies at Γ."]}, "run_times": {"relaxation_and_ground_state": ["The learned potential PET-OMat, first guess at the structure, which DFT may not use (18 atoms): 7 s on 4 vCPUs (AMD EPYC).", "r²SCAN+U single point, 6 runs (18 atoms): from 9 s (48 k-points, light settings) to 24 s (72 k-points, spin-polarised, light settings) on 4 vCPUs (Intel Xeon), summing to 84 s.", "r²SCAN+U single point, 6 runs (spin-polarised): from 5 s (36 atoms, 25 k-points, light settings) to 19 s (18 atoms, 196 k-points) on 16 vCPUs, summing to 70 s.", "r²SCAN+U relaxation (18 atoms, 48 k-points, spin-polarised, 5 steps): 5 s on 16 vCPUs (AMD EPYC).", "r²SCAN+U single point with band energies, 2 runs (18 atoms, 196 k-points, spin-polarised): 6 s (bands at 9 k-points) and 8 s (bands at 37 k-points) on 16 vCPUs (AMD EPYC).", "Together these used 30 vCPU-minutes."]}}